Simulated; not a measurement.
{"material": "amorphous Ge₄₄Sb₂₀S₃₆", "nominal_atomic_percent": {"Ge": 44.0, "S": 36.0, "Sb": 20.0}, "how_its_cells_were_made": "A learned potential (a NEP) cooled 6 melts of about 100 atoms (starting temperature 1200 K) at 0.7 K/ps, under 0.3 GPa, and another, PET-MAD, annealed them. VASP, in r²SCAN+rVV10 without spin, then relaxed each glass's atoms and volume at 0 K. The melts were cooled under a load, which was chosen to bring six trial glasses near their measured densities. So fast a quench leaves more disorder than a real glass has, and the composition may really crystallise or unmix.", "cell": "Number 1 of 6. One cell's values scatter about the glass's.", "atoms_in_the_cell": {"Ge": 44, "S": 36, "Sb": 20}, "structure": {"method": "A learned potential's quench, last relaxed in r²SCAN+rVV10 by our DFT code.", "cubic_cell_side_angstrom": 13.656, "positions_angstrom": {"Ge": [[6.38, 3.13, 11.87], [5.14, 2.63, 4.91], [3.39, 4.43, 5.6], [5.35, 9.14, 7.39], [13.43, 9.35, 1.89], [4.91, 11.4, 2.33], [2.01, 7.58, 12.78], [8.47, 8.71, 10.0], [6.86, 3.31, 3.26], [3.74, 1.37, 1.93], [10.49, 0.6, 0.19], [4.86, 6.99, 8.47], [7.4, 0.92, 11.32], [10.03, 3.1, 10.19], [13.49, 4.45, 8.5], [9.32, 7.78, 1.73], [10.07, 1.7, 3.47], [11.82, 6.9, 10.53], [5.95, 4.49, 1.29], [11.19, 4.33, 13.16], [3.58, 8.01, 0.96], [8.84, 10.64, 4.1], [1.21, 1.53, 10.15], [9.51, 6.15, 13.42], [3.93, 5.8, 1.94], [9.29, 11.26, 12.34], [11.86, 13.23, 11.89], [0.32, 5.61, 2.14], [9.1, 9.57, 7.63], [5.42, 11.67, 4.84], [12.2, 8.35, 3.76], [7.28, 5.2, 12.94], [10.21, 10.23, 0.79], [6.31, 3.72, 8.43], [6.79, 6.88, 9.99], [11.81, 4.68, 6.42], [3.84, 12.36, 6.8], [2.14, 9.26, 2.49], [0.23, 1.52, 6.35], [1.45, 0.91, 0.17], [8.94, 2.58, 5.6], [13.05, 8.29, 7.9], [2.66, 7.13, 9.64], [7.64, 8.55, 4.58]], "S": [[4.9, 3.45, 10.15], [1.08, 6.44, 8.09], [9.78, 2.62, 12.66], [5.23, 5.27, 7.04], [6.94, 10.37, 8.24], [1.83, 2.43, 12.1], [11.14, 7.0, 8.41], [8.22, 4.51, 4.58], [8.33, 13.29, 12.97], [2.65, 11.44, 2.28], [5.95, 6.8, 12.09], [13.0, 1.57, 1.08], [2.17, 4.42, 1.62], [10.03, 7.69, 11.74], [2.66, 5.82, 11.47], [8.65, 11.42, 2.02], [4.06, 0.73, 4.28], [7.2, 7.3, 2.77], [8.07, 1.64, 2.34], [4.11, 6.29, 4.15], [10.32, 3.08, 7.32], [13.07, 8.86, 10.26], [5.32, 13.32, 1.15], [8.68, 1.26, 9.55], [5.77, 13.27, 10.54], [5.49, 9.25, 5.07], [7.94, 5.07, 9.26], [7.62, 12.18, 5.23], [10.76, 11.63, 10.71], [8.42, 7.6, 6.41], [13.04, 3.19, 5.08], [10.78, 6.68, 3.15], [4.93, 2.9, 13.63], [3.54, 10.25, 7.94], [7.57, 10.11, 11.51], [4.27, 10.5, 12.43]], "Sb": [[6.71, 1.58, 6.85], [0.64, 12.26, 12.48], [11.93, 0.13, 7.49], [13.23, 4.83, 11.37], [13.23, 7.33, 0.16], [11.25, 10.33, 5.33], [12.45, 11.79, 1.37], [12.05, 3.7, 2.0], [0.23, 6.54, 4.7], [5.77, 9.48, 0.56], [0.11, 11.67, 8.16], [1.87, 9.41, 10.86], [4.18, 12.95, 12.4], [12.23, 1.37, 10.01], [0.81, 0.08, 4.18], [11.71, 12.85, 3.94], [1.53, 11.44, 5.66], [2.5, 8.26, 4.93], [1.95, 2.83, 7.98], [2.08, 12.77, 9.96]]}}, "density": {"method": "The volume that VASP's r²SCAN+rVV10 gave after the learned potential's quench.", "known_error": "It was about 4% under the measured density in 32 chalcogenide glasses and films.", "g_per_cm3": 4.42}, "thermal_conductivity": {"method": "Calculated by the harmonic theory of Allen and Feldman, in r²SCAN+rVV10 without spin, by our plane-wave PAW DFT code. That relaxed the cell's atoms again at its volume, to 0.003 eV/Å, and found its force constants by perturbation theory, at 300 eV and Γ. They were interpolated to 4×4×4 wavevectors. The long-ranged forces of the Born charges are left out in this cell, and the levels there are smeared by 0.05 eV. A mode's diffusivity sums its couplings to the others by the heat flux, and we gave that sum's delta function a Gaussian's standard deviation of 0.5 meV, which is four spacings of the lower half of the modes. The modes have Bose–Einstein statistics, and the structure is frozen at every temperature. Anharmonicity, the long free paths of sound waves, any electrons' heat and a film's interfaces are left out.", "known_error": "It usually reads low, and it failed its check on changes. For about 35 chalcogenide glasses and films at room temperature, it gave a median of about 0.75 of the measured value, and 0.6 to 1.15 for eight in ten. Most bulk selenides read about 0.7, as did Ge₂Sb₂Te₅, the best-measured film, while one laboratory's films and two Te-rich glasses mostly read high. It followed the changes among bulk Ge–Ga–Se glasses, but among like tellurides it did worse than assuming none. Other temperatures are unchecked, and many such glasses soften or crystallise below 600 K.", "at_300_k_w_per_m_k": 0.199, "along_x_y_and_z_at_300_k_w_per_m_k": [0.197, 0.188, 0.211], "by_temperature_w_per_m_k": {"100 K": 0.173, "150 K": 0.187, "200 K": 0.194, "250 K": 0.197, "300 K": 0.199, "400 K": 0.201, "500 K": 0.202, "600 K": 0.202}, "notes_on_the_results": {"cautions": ["Its response to a field was very uneven, or off by over 10% by the program's estimate, so it was run again without the field."]}}, "run_times": ["r²SCAN+rVV10 relaxation, perturbation theory with a field and Allen–Feldman sums in our DFT code (100 atoms): 790 s on 16 vCPUs (AMD EPYC).", "r²SCAN+rVV10 relaxation, perturbation theory and Allen–Feldman sums in our DFT code (100 atoms): 673 s on 16 vCPUs (Intel Xeon)."]}